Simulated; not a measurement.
{"formula": "Sc3SnC", "space_group": "Pm-3m", "property": "orbital make-up of the electronic states", "method": {"name": "r²SCAN, with Löwdin's projections of the states", "program": "our DFT code", "known_error": "In our tests on 61 crystals, our DFT code and VASP agreed within 0.05 eV on a centre and 1 point on a share nine times in ten, but another choice of orbitals often changes a share by 10 to 60% of itself, and typically moves a centre by 0.1 eV, or by 0.3 for an early metal's d and 0.7 for a metal's p."}, "notes": ["Our DFT code projects the states on free atoms' orbitals, made orthogonal by Löwdin's method, and our own script averages over energy, so counts and shares are approximate.", "A shell's centre is the mean energy of the middle 80% of its filled states, over all its element's atoms, and its marks are the means around their 10% and 90% points. Its count includes its share of the bonds, so a formally empty shell has one too.", "Energies are from the Fermi level, and states are counted down to −17 eV. A shell may have gaps between its marks, so its centre is a mean and needn't be a level. Weight in a distant band can pull a mark far out, and the centre too.", "Densities of states are of both spins, and are converged to about 5%, except beside narrow peaks and in dips. Those at the Fermi level are averaged over about 0.1 eV, so beside a steep edge they take in its tail.", "The rest of the states lies in shells that aren't named, such as most elements' outer s, or in no orbital, as between the atoms. Most metals' empty p shells aren't projected on, so their neighbours' counts and shares take in part of that weight.", "The d shell of Sc is wide enough to take in part of the neighbours' states, so its weight in the filled states and at the Fermi level can be too high.", "These states are calculated without spin–orbit coupling, which would split Sn 5p."], "values": {"filled_shells": {"Sc 3d": {"electrons_per_atom": 1.8, "centre_eV": -2.48, "lower_mark_eV": null, "upper_mark_eV": -0.4}, "Sn 5s": {"electrons_per_atom": 1.4, "centre_eV": -8.17, "lower_mark_eV": -8.6, "upper_mark_eV": -6.8}, "Sn 5p": {"electrons_per_atom": 3.4, "centre_eV": -2.81, "lower_mark_eV": -4.4, "upper_mark_eV": -1.9}, "C 2p": {"electrons_per_atom": 3.5, "centre_eV": -2.98, "lower_mark_eV": -4.4, "upper_mark_eV": -2.0}}, "states_at_the_fermi_level_per_eV_per_atom": 0.51, "mean_states_per_eV_per_atom_in_ranges_from_the_fermi_level": {"−1.5 to 0 eV": 0.19, "−0.3 to 0 eV": 0.41, "0 to 0.3 eV": 0.53, "0 to 1.5 eV": 1.01}, "shares_at_the_fermi_level_percent": {"Sc 3d": 93, "C 2p": 1, "the rest": 6}, "states_at_the_fermi_level_per_eV_per_atom_of_its_element": {"Sc 3d": 0.78, "Sn 5s": 0.001, "Sn 5p": 0.01, "C 2p": 0.03}}, "structure": {"cell": {"a": 4.523}, "sites": [["Sc", "3c", 0, 0.5, 0.5], ["Sn", "1a", 0, 0, 0], ["C", "1b", 0.5, 0.5, 0.5]], "relaxed_in": "r²SCAN", "starting_structure": "a calculated one from the Materials Project"}, "ground_state": {"method": "r²SCAN", "program": "our DFT code", "energy_above_hull_meV_per_atom": 0, "magnetic_order": "none"}, "notes_on_the_results": {"notes": ["Part of Sc 3d lies far down, among the s bands, which pull its lower mark down to −6.7 eV, so that isn't given as a value.", "Within 1.5 eV of the Fermi level the density of states, per eV and atom and averaged over about 0.1 eV, is highest (2.53) at +1.25 eV. It stays above half of that from +1.02 to +1.38 eV. Within 1.5 eV of the Fermi level it is lowest (0.030) at −0.95 eV."]}, "run_times": {"this_property": ["Our DFT code, r²SCAN single point with density of states (5 atoms, 8×8×8 k-mesh, 15×15×15 k-mesh for the density of states): 13 s on 4 vCPUs (Intel Xeon)."]}}